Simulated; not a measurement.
{"formula": "Hf7ZrO16", "space_group": "P1", "property": "vacancy", "of": {"defect": "Hf vacancy", "site": ["Hf", "1a", 0.0493, 0.5493, 0.065], "charge": 0}, "method": {"name": "r²SCAN supercell, relaxed in a fixed cell", "program": "dft", "known_error": "In 25 pure metals the vacancy's energy was 0.3 eV from the measured one on average and up to 1.1 eV off, and five vacancies other than O's in compounds with a gap were 0.2 to 1.1 eV too low; no alloy or metallic compound was checked, and of magnetic compounds only two oxides, whose O vacancies were 0.3 and 0.9 eV too high."}, "notes": ["Those differ slightly, which adds to the error of any difference between the runs, and can by itself fail a check.", "It is in a supercell of 96 atoms that repeats every 10.1 Å.", "In the compound the chemical potential of Hf is at most its element's, and wherever it is lower, the vacancy costs less by as much.", "Only the neutral defect was calculated, though in a crystal with a gap a charged one may cost less.", "An element's sites are numbered in the order in which the structure lists them.", "The values leave out spin–orbit coupling.", "The remaining notes are on the crystal's structure and ground state.", "The gap in r²SCAN is typically 20 to 30% too narrow, by our tests."], "caution": "Some of these results are doubtful; see the notes after them.", "structure": {"cell": {"a": 7.137, "b": 7.146, "c": 7.276, "alpha": 119.25, "beta": 119.16, "gamma": 90.33}, "sites": [["Hf", "1a", 0, 0, 0], ["Hf", "1a", 0.0167, 0.0165, 0.4999], ["Hf", "1a", 0.0326, 0.5323, 0.5653], ["Hf", "1a", 0.0493, 0.5493, 0.065], ["Hf", "1a", 0.4997, 0.4991, 0.0001], ["Hf", "1a", 0.5324, 0.0313, 0.5646], ["Hf", "1a", 0.5497, 0.0486, 0.0646], ["Zr", "1a", 0.5174, 0.5161, 0.5013], ["O", "1a", 0.0004, 0.8604, 0.6645], ["O", "1a", 0.1216, 0.3709, 0.7642], ["O", "1a", 0.1782, 0.928, 0.3012], ["O", "1a", 0.1861, 0.5481, 0.398], ["O", "1a", 0.3207, 0.1787, 0.1639], ["O", "1a", 0.3693, 0.7268, 0.8975], ["O", "1a", 0.389, 0.1384, 0.8005], ["O", "1a", 0.4096, 0.6602, 0.2634], ["O", "1a", 0.5011, 0.359, 0.6654], ["O", "1a", 0.6224, 0.8726, 0.7653], ["O", "1a", 0.6784, 0.4272, 0.2992], ["O", "1a", 0.6877, 0.0481, 0.3991], ["O", "1a", 0.8202, 0.6811, 0.1643], ["O", "1a", 0.8688, 0.2279, 0.8988], ["O", "1a", 0.8918, 0.6402, 0.802], ["O", "1a", 0.9104, 0.1598, 0.2646]], "relaxed_in": "r²SCAN", "starting_structure": "an ordered model of a disordered alloy, made by putting other elements into a structure from the Materials Project or the Crystallography Open Database and relaxing it with the learned potential PET-OMat"}, "values": {"formation_energy_with_its_atom_put_in_its_element_eV": 15.89, "the_same_with_no_atom_moved_eV": 18.75, "element_as": "hcp Hf (space group P6_3/mmc)", "change_of_net_moment_muB": 2.0}, "ground_state": {"method": "r²SCAN", "program": "dft", "energy_above_hull_meV_per_atom": 20, "magnetic_order": "none"}, "notes_on_the_results": {"notes": ["Of the sites that DFT relaxed, the cheapest is Hf4.", "Relaxing moves the nearest atoms: 7 O by between 0.46 Å inwards and 0.61 Å outwards. That counts only the distance from the site, and the whole move is up to 1.06 Å. The distances that shorten by 0.4 Å or more, to under 3.6 Å, are 1 O–O from 2.71 to 1.33 Å, 1 Hf–O from 3.42 to 2.60 Å, 1 Hf–O from 3.71 to 2.95 Å, 1 O–Zr from 4.02 to 3.27 Å, 1 O–O from 2.81 to 2.22 Å, 1 O–O from 2.96 to 2.55 Å and 4 more, which may include new bonds.", "The crystal's gap in r²SCAN is 4.77 eV, and the vacancy leaves 2.0 empty states in it, about 1.3 eV above the valence band. Its filled levels lie up to about 0.1 eV above the valence band.", "Many real oxides, nitrides and halides trap a hole on one or two anions beside a cation's vacancy, and a functional without exact exchange tends to spread it. So such a vacancy's empty levels may lie much deeper in the gap, and nothing here shows that it is a shallow acceptor.", "A learned potential (PET-OMat) gave DFT its first guesses. It also pushed the atoms around this vacancy to look for other minima, and the lowest that it reached in that way led DFT to the form that counts. Such a search can miss a still lower one. 18 further starting structures for DFT, on three of the sites, had a new bond or two between the vacancy's anions. Those gave no clearly lower form. Also relaxed: Hf3 from a pushed guess, 0.02 eV higher (its largest move is O's 1.11 Å and its shortest new contact is O–O at 1.33 Å); Hf1 from a pushed guess, 0.07 eV higher (its largest move is O's 1.08 Å and its shortest new contact is O–O at 1.34 Å); Hf4 from a starting structure with bonded anions, 0.08 eV higher (its largest move is O's 1.20 Å and its shortest new contact is O–O at 1.22 Å); Hf2 from a pushed guess, 0.08 eV higher; Hf5 from a pushed guess, 0.09 eV higher; Hf6 from a pushed guess, 0.10 eV higher; Hf3 from a starting structure with bonded anions, 0.11 eV higher; Hf7 from a pushed guess, 0.11 eV higher; Hf1 from a starting structure with bonded anions, 0.52 eV higher; Hf3 from the undistorted crystal, 0.89 eV higher; Hf1 from the undistorted crystal, 0.90 eV higher; Hf4 from the undistorted crystal, 0.90 eV higher; and 19 more."]}, "run_times": {"this_property": ["The learned potential PET-OMat, relaxations of a supercell with a vacancy (95 atoms, 7 defect positions): 6.0 min on 16 vCPUs (AMD EPYC).", "r²SCAN relaxation in a fixed cell, 51 runs (8 k-points): from 88 s (96 atoms, 5 steps) to 7.3 min (95 atoms, spin-polarised, 16 steps) on 16 vCPUs (AMD EPYC), summing to 3.2 h.", "r²SCAN single point, 95 runs: from 26 s (24 atoms, 108 k-points) to 6.6 min (95 atoms, 3×3×3 k-mesh, spin-polarised) on 16 vCPUs (AMD EPYC), summing to 3.4 h.", "r²SCAN single point (24 atoms, 32 k-points): 35 s on 4 vCPUs (AMD EPYC).", "r²SCAN single point, 5 runs (95 atoms, 8 k-points, spin-polarised): 5.6 to 7.8 min each on 16 vCPUs (AMD EPYC), summing to 31 min.", "Together these used 115 vCPU-hours.", "Its runs, timed or not, include those on the perfect crystal, but not any shared ones behind its element's energy."]}}